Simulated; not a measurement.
{"formula": "LaAlMoO6", "space_group": "P312", "property": "large polarons", "method": {"name": "r²SCAN, by Fröhlich's model and Feynman's solution of it, from the band masses, the Born charges and the vibrations at Γ", "program": "dft", "known_error": "In our tests on six simple semiconductors and halides, the electrons' coupling lay within 20% of the value that follows from measurements in five (listed by Devreese, arXiv:cond-mat/0004497) and was half of it in CuCl (whose measured phonon we took from memory), and holes, edges of d or f bands and compounds of Pb, Bi or Po weren't tested."}, "notes": ["Masses are in electron masses, at the polar phonons' energy from each band edge, and α is the Fröhlich coupling. The model leaves out short-range forces, which can trap a carrier whatever its α.", "Here k is in the reciprocal vectors of the cell that is given.", "The remaining notes are on the crystal's structure and ground state.", "The gap in r²SCAN is typically 20 to 30% too narrow, by our tests."], "structure": {"cell": {"a": 5.056, "c": 5.174}, "sites": [["La", "1a", 0, 0, 0], ["Al", "1d", "1/3", "2/3", 0.5], ["Mo", "1f", "2/3", "1/3", 0.5], ["O", "6l", 0.0021, 0.3815, 0.7061]], "relaxed_in": "r²SCAN", "starting_structure": "a calculated one from the Alexandria database"}, "values": {"electron_frohlich_coupling": 3.65, "electron_polaron_binding_meV": 232, "electron_polaron_mass_m_e": 3.3, "hole_frohlich_coupling": 4.75, "hole_polaron_binding_meV": 313, "hole_polaron_mass_m_e": null, "mean_longitudinal_polar_phonon_meV": 61}, "ground_state": {"method": "r²SCAN", "program": "dft", "energy_above_hull_meV_per_atom": 69, "magnetic_order": "none"}, "notes_on_the_results": {"notes": ["ε∞ is 4.51 and ε₀ is 43.2, and 1/ε∞ − 1/ε₀, as a mean over directions, is 0.196. The longitudinal polar modes that screen most lie between 19 and 97 meV. One mean stands for them only roughly.", "Electrons, at Γ: the conductivity mass is 1.4, and α uses ⟨√m⟩² = 1.4. Summed over the polar modes, α is 3.65, and with a mean phonon of 60 meV the length √(ħ/2mω) is 6.8 Å. The polaron is bound by 232 meV, and its mass is 3.3.", "Holes, at Γ: the conductivity mass is 3.2, and α uses ⟨√m⟩² = 2.4. Summed over the polar modes, α is 4.75, and with a mean phonon of 61 meV the length √(ħ/2mω) is 5.1 Å. The polaron is bound by 313 meV, and its mass is 13. With the band's anisotropy, the coupling adds to the polaron's mass, to first order, as α = 5.58 would in a round band. By direction and band, the masses run from about 1.2 to 5.0 or more, so one mass stands for them only roughly. The polaron's mass counts as no value, since at so strong a coupling it rises steeply with any error in α, and the carrier may trap itself. Many carriers would lie further from the edge than the band was followed, so the conductivity mass and the polaron's mass are rough. Another valley at a point near k = (0.33, 0.33, 0.12), 0.09 eV further from the gap, is left out.", "Each band within 0.12 eV of an edge is calculated out to 0.4 Å⁻¹ from it, and interpolated smoothly between the calculated directions. The conductivity mass is from the carriers' mean squared speed in those bands, by Boltzmann's weights. Their kT is set to two fifths of the phonons' energy, so that a parabolic band's current would be carried at that energy.", "For the coupling and the range of masses, a band is taken as a parabola in each direction, which understates α and the polaron's mass where it flattens further out. Where it doesn't reach the phonons' energy, the parabola is fitted where it comes nearest to that, and is rough. In the coupling, a split-off band counts by its Boltzmann factor at 300 K, or is left out if it's over 0.04 eV away and flat in some direction. A polaron's mass is the conductivity mass times the factor that Feynman's whole solution gives for the ellipsoid that best fits its band."]}, "run_times": {"this_property": ["r²SCAN DFPT Γ-point phonons, permittivity and Born charges with their ground state (9 atoms, 150 k-points, 600-point k-mesh for the field's response in a reduced basis): 1.8 min on 16 vCPUs (AMD EPYC).", "r²SCAN single point with band energies, 4 runs (9 atoms, 96 k-points): from 8 s (bands at 21 k-points) to 14 s (bands at 56 k-points) on 4 vCPUs (Intel Xeon), summing to 44 s.", "Together these used 31 vCPU-minutes."]}}